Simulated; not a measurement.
{"formula": "Rh2CuSb", "space_group": "Fm-3m", "property": "Mössbauer parameters", "of": {"nucleus": "121Sb"}, "method": {"name": "r²SCAN", "program": "dft", "known_error": "In our tests its isomer shifts missed 16 measured ones by 0.5 mm/s on average, and its quadrupole couplings missed 83 measured ones of various elements, three of them Sb's, by 10% in the median."}, "notes": ["The parameters are for atoms at rest. Velocities are for the γ ray of 37.13 keV.", "The hyperfine field rests on the calculated magnetic order, leaves out its orbital and dipolar parts, and isn't given as a value. At Sb in Pd₂MnSb it was 15% too large (Phys. Rev. C 13, OSTI 7362589).", "The isomer shift is against InSb, from the density at the nucleus by a straight line that is fitted to the measured shifts of 16 sites. In our tests that line put InSb itself at +0.47 mm/s, and not at zero. How well it ranks similar crystals hasn't been tested.", "The values leave out spin–orbit coupling."], "caution": "The crystal's structure or ground state is in some doubt; see the notes after the results.", "structure": {"cell": {"a": 6.164}, "sites": [["Rh", "8c", 0.25, 0.25, 0.25], ["Cu", "4a", 0, 0, 0], ["Sb", "4b", 0.5, 0.5, 0.5]], "relaxed_in": "r²SCAN", "starting_structure": "a calculated one from the Materials Project"}, "values": {"sites": {"Sb": {"isomer_shift_mm_per_s": 3.39, "quadrupole_coupling_mm_per_s": 0, "contact_hyperfine_field_T": null}}}, "ground_state": {"method": "r²SCAN", "program": "dft", "energy_above_hull_meV_per_atom": 22, "magnetic_order": "ferromagnetic", "kind_of_order_is_decided_in_this_method": false}, "notes_on_the_results": {"notes": ["At Sb the calculation gives a contact hyperfine field of +2.9 T, counted as positive along the crystal's net spin moment.", "By Löwdin's projections, Sb's valence shell holds 1.47 s and 3.33 p electrons. These counts move charge from anions to cations, so they compare only between sites with like neighbours, and to about 0.03 electron. In a few test crystals an s electron was worth about −19 mm/s of shift, and a p electron +1.", "The remaining notes are on the crystal's structure and ground state.", "The crystal lies 22 meV per atom above another structure of this formula, one from OQMD in space group I4/mmm.", "The magnetic order is undecided, since the lowest states are too close to rank with confidence. DFT often gives a metal weak moments that the real one lacks, so this one's may not be real."]}, "run_times": {"this_property": ["r²SCAN single point with electric field gradients (4 atoms, 26×26×26 k-mesh, spin-polarised): 37 s on 16 vCPUs (AMD EPYC).", "r²SCAN single point with electric field gradients (4 atoms, 19×19×19 k-mesh, spin-polarised): 63 s on 4 vCPUs (AMD EPYC).", "r²SCAN single point (4 atoms, 15×15×15 k-mesh, spin-polarised): 43 s on 4 vCPUs (AMD EPYC).", "Together these used 17 vCPU-minutes."]}}